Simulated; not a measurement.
{"series": "Core levels of the products of the adsorption of trimethylsilyl compounds, Me3SiX, on bare Pt(111)", "what_changes": "the group X", "about": "These values are gathered from the members' own records, and the series may have further members that aren't given here. A pair of members is compared in the methods that have both. The methods disagree on it if two put it in opposite orders, each by more than any stated margin, and it's otherwise too close to tell if one is within that margin. Signs are counted likewise. A percentage is null where the mean size is within the margin. Agreement between methods doesn't show that they're right.", "quantities": [{"quantity": "Si 2p3/2 binding energy from the Fermi level, in eV", "methods_and_checks": ["Plane-wave PAW DFT in VASP 6.6.1, as the difference of total energies with and without a core hole, corrected on a surface for the hole's periodic images. Each functional takes the same structure, which r²SCAN+rVV10 in our DFT code relaxed, mostly from a learned potential's proposal. Each element's binding energies are tied to one measured line, so the functionals' agreement on their size shows little, and it's their changes between members that test them. The runs have a frozen core, and on our test molecules r²SCAN's 2p shifts of Al, Si, P and S were on average 6 to 7% larger than all-electron PySCF's, by up to 0.6 eV, and some metals' were off by as large a share or more. A small shift whose initial- and final-state parts nearly cancel can be off by a larger one. A member with unlike atoms of an element gives the sort that its note names. Unless the quantity names an element, that atom can be of another element from one member to the next, as the one that binds comes first. Outside metals each face has its own zero, its vacuum level, so a change of binding energy between faces includes that of their potentials, and spectra wouldn't show it as it stands. Members can differ in their site and coverage, and their own records have the known errors."], "members": [{"member": "SiHMe3", "note": "2p3/2 of Si in C3H9Si, bonded to 3 C, and to Pt of the surface; its sort is unchecked against measurements", "r²SCAN": 99.12, "RPBE": 99.19, "PBEsol": 99.17}, {"member": "SiMe3Cl", "note": "2p3/2 of Si in C3H9Si, bonded to 3 C, and to Pt of the surface; its sort is unchecked against measurements", "r²SCAN": 99.02, "RPBE": 99.09, "PBEsol": 99.09}, {"member": "SiMe3(NHSiMe3)", "note": "2p3/2 of Si in C5H16NSi2, bonded to N and 2 C, and to Pt of the surface; its sort is unchecked against measurements", "r²SCAN": 100.04, "RPBE": 100.07, "PBEsol": 100.07}], "agreement": {"margin": 0.1, "all methods": {"on_each_member's_sign": {"agree": 3, "disagree": 0}, "on_each_pair's_order": {"agree": 2, "disagree": 0, "too_close_to_tell": 1}}, "RPBE against r²SCAN": {"on_each_member's_sign": {"agree": 3, "disagree": 0}, "on_each_pair's_order": {"agree": 2, "disagree": 0, "too_close_to_tell": 1}, "mean_difference": 0.0567, "mean_absolute_difference_as_percent_of_the_mean_size": 0.1, "mean_absolute_difference_in_changes_between_members_as_percent_of_their_mean_size": 3.9}, "PBEsol against r²SCAN": {"on_each_member's_sign": {"agree": 3, "disagree": 0}, "on_each_pair's_order": {"agree": 2, "disagree": 0, "too_close_to_tell": 1}, "mean_difference": 0.05, "mean_absolute_difference_as_percent_of_the_mean_size": 0.1, "mean_absolute_difference_in_changes_between_members_as_percent_of_their_mean_size": 3.9}}}, {"quantity": "shift of the named atom's line from the free molecule's, in eV", "methods_and_checks": ["Plane-wave PAW DFT in VASP 6.6.1, as the difference of total energies with and without a core hole, corrected on a surface for the hole's periodic images. Each functional takes the same structure, which r²SCAN+rVV10 in our DFT code relaxed, mostly from a learned potential's proposal. Each element's binding energies are tied to one measured line, so the functionals' agreement on their size shows little, and it's their changes between members that test them. The runs have a frozen core, and on our test molecules r²SCAN's 2p shifts of Al, Si, P and S were on average 6 to 7% larger than all-electron PySCF's, by up to 0.6 eV, and some metals' were off by as large a share or more. A small shift whose initial- and final-state parts nearly cancel can be off by a larger one. A member with unlike atoms of an element gives the sort that its note names. Unless the quantity names an element, that atom can be of another element from one member to the next, as the one that binds comes first. Outside metals each face has its own zero, its vacuum level, so a change of binding energy between faces includes that of their potentials, and spectra wouldn't show it as it stands. Members can differ in their site and coverage, and their own records have the known errors."], "members": [{"member": "SiHMe3", "note": "2p3/2 of Si in C3H9Si, bonded to 3 C, and to Pt of the surface; counted from free SiHMe3's Si bonded to H and 3 C; its sort is unchecked against measurements", "r²SCAN": -1.06, "RPBE": -1.2, "PBEsol": -0.99}, {"member": "SiMe3Cl", "note": "2p3/2 of Si in C3H9Si, bonded to 3 C, and to Pt of the surface; counted from free SiMe3Cl's Si bonded to 3 C and Cl; its sort is unchecked against measurements", "r²SCAN": -2.1, "RPBE": -2.18, "PBEsol": -1.97}, {"member": "SiMe3(NHSiMe3)", "note": "2p3/2 of Si in C5H16NSi2, bonded to N and 2 C, and to Pt of the surface; counted from free SiMe3(NHSiMe3)'s Si bonded to N and 3 C; its sort is unchecked against measurements", "r²SCAN": -0.07, "RPBE": -0.2, "PBEsol": 0.02}], "agreement": {"margin": 0.1, "all methods": {"on_each_member's_sign": {"agree": 2, "disagree": 0, "too_close_to_tell": 1}, "on_each_pair's_order": {"agree": 3, "disagree": 0}}, "RPBE against r²SCAN": {"on_each_member's_sign": {"agree": 2, "disagree": 0, "too_close_to_tell": 1}, "on_each_pair's_order": {"agree": 3, "disagree": 0}, "mean_difference": -0.117, "mean_absolute_difference_as_percent_of_the_mean_size": 10.8, "mean_absolute_difference_in_changes_between_members_as_percent_of_their_mean_size": 3.0}, "PBEsol against r²SCAN": {"on_each_member's_sign": {"agree": 2, "disagree": 0, "too_close_to_tell": 1}, "on_each_pair's_order": {"agree": 3, "disagree": 0}, "mean_difference": 0.0967, "mean_absolute_difference_as_percent_of_the_mean_size": 9.0, "mean_absolute_difference_in_changes_between_members_as_percent_of_their_mean_size": 3.0}}}, {"quantity": "C 1s binding energy from the Fermi level, in eV", "methods_and_checks": ["Plane-wave PAW DFT in VASP 6.6.1, as the difference of total energies with and without a core hole, corrected on a surface for the hole's periodic images. Each functional takes the same structure, which r²SCAN+rVV10 in our DFT code relaxed, mostly from a learned potential's proposal. Each element's binding energies are tied to one measured line, so the functionals' agreement on their size shows little, and it's their changes between members that test them. The runs have a frozen core, and on our test molecules r²SCAN's 2p shifts of Al, Si, P and S were on average 6 to 7% larger than all-electron PySCF's, by up to 0.6 eV, and some metals' were off by as large a share or more. A small shift whose initial- and final-state parts nearly cancel can be off by a larger one. A member with unlike atoms of an element gives the sort that its note names. Unless the quantity names an element, that atom can be of another element from one member to the next, as the one that binds comes first. Outside metals each face has its own zero, its vacuum level, so a change of binding energy between faces includes that of their potentials, and spectra wouldn't show it as it stands. Members can differ in their site and coverage, and their own records have the known errors."], "members": [{"member": "SiHMe3", "note": "1s of C in C3H9Si, bonded to 3 H and Si; its sort is unchecked against measurements", "r²SCAN": 282.98, "RPBE": 283.08, "PBEsol": 282.98}, {"member": "SiMe3Cl", "note": "1s of C in C3H9Si, bonded to 3 H and Si; its sort is unchecked against measurements", "r²SCAN": 282.9, "RPBE": 283.01, "PBEsol": 282.93}, {"member": "SiMe3(NHSiMe3)", "note": "1s of C in CH3, bonded to 3 H, and to Pt of the surface; its sort is unchecked against measurements", "r²SCAN": 283.23, "RPBE": 283.3, "PBEsol": 283.31}], "agreement": {"margin": 0.1, "all methods": {"on_each_member's_sign": {"agree": 3, "disagree": 0}, "on_each_pair's_order": {"agree": 2, "disagree": 0, "too_close_to_tell": 1}}, "RPBE against r²SCAN": {"on_each_member's_sign": {"agree": 3, "disagree": 0}, "on_each_pair's_order": {"agree": 2, "disagree": 0, "too_close_to_tell": 1}, "mean_difference": 0.0933, "mean_absolute_difference_as_percent_of_the_mean_size": 0.0, "mean_absolute_difference_in_changes_between_members_as_percent_of_their_mean_size": 12.1}, "PBEsol against r²SCAN": {"on_each_member's_sign": {"agree": 3, "disagree": 0}, "on_each_pair's_order": {"agree": 2, "disagree": 0, "too_close_to_tell": 1}, "mean_difference": 0.0367, "mean_absolute_difference_as_percent_of_the_mean_size": 0.0, "mean_absolute_difference_in_changes_between_members_as_percent_of_their_mean_size": 24.2}}}, {"quantity": "shift from the substrate's own line, of a surface atom that the species has changed, in eV", "methods_and_checks": ["Plane-wave PAW DFT in VASP 6.6.1, as the difference of total energies with and without a core hole, corrected on a surface for the hole's periodic images. Each functional takes the same structure, which r²SCAN+rVV10 in our DFT code relaxed, mostly from a learned potential's proposal. Each element's binding energies are tied to one measured line, so the functionals' agreement on their size shows little, and it's their changes between members that test them. The runs have a frozen core, and on our test molecules r²SCAN's 2p shifts of Al, Si, P and S were on average 6 to 7% larger than all-electron PySCF's, by up to 0.6 eV, and some metals' were off by as large a share or more. A small shift whose initial- and final-state parts nearly cancel can be off by a larger one. A member with unlike atoms of an element gives the sort that its note names. Unless the quantity names an element, that atom can be of another element from one member to the next, as the one that binds comes first. Outside metals each face has its own zero, its vacuum level, so a change of binding energy between faces includes that of their potentials, and spectra wouldn't show it as it stands. Members can differ in their site and coverage, and their own records have the known errors."], "members": [{"member": "SiHMe3", "note": "4f7/2 of surface Pt bonded to H and 9 Pt, and to Si of the species; its sort is unchecked against measurements", "r²SCAN": 0.5, "RPBE": 0.42, "PBEsol": 0.37}, {"member": "SiMe3Cl", "note": "4f7/2 of surface Pt bonded to 9 Pt, and to Si of the species; its sort is unchecked against measurements", "r²SCAN": 0.37, "RPBE": 0.29, "PBEsol": 0.24}, {"member": "SiMe3(NHSiMe3)", "note": "4f7/2 of surface Pt bonded to 9 Pt, and to C of the species; its sort is unchecked against measurements", "r²SCAN": 0.45, "RPBE": 0.36, "PBEsol": 0.32}], "agreement": {"margin": 0.1, "all methods": {"on_each_member's_sign": {"agree": 3, "disagree": 0}, "on_each_pair's_order": {"agree": 1, "disagree": 0, "too_close_to_tell": 2}}, "RPBE against r²SCAN": {"on_each_member's_sign": {"agree": 3, "disagree": 0}, "on_each_pair's_order": {"agree": 1, "disagree": 0, "too_close_to_tell": 2}, "mean_difference": -0.0833, "mean_absolute_difference_as_percent_of_the_mean_size": 18.9, "mean_absolute_difference_in_changes_between_members_as_percent_of_their_mean_size": null}, "PBEsol against r²SCAN": {"on_each_member's_sign": {"agree": 3, "disagree": 0}, "on_each_pair's_order": {"agree": 1, "disagree": 0, "too_close_to_tell": 2}, "mean_difference": -0.13, "mean_absolute_difference_as_percent_of_the_mean_size": 29.5, "mean_absolute_difference_in_changes_between_members_as_percent_of_their_mean_size": null}}}]}